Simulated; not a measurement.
{"formula": "LiFe2F6", "space_group": "P4_2/mnm", "property": "magnetic ordering temperature, exchange couplings and magnons", "method": {"name": "r²SCAN+U (U = 2.5 eV on Fe) fit to collinear orders' energies, with a classical Monte Carlo", "program": "The DFT code and UppASD 6.0.2", "known_error": "On oxides and fluorides with a U it was mostly too low, and came within a quarter of the measured ordering temperature for 7 of 9 in our first test but only 1 of 11 in a second, where it gave 0.1 to 2 times the measured one, and it was far too high for a ferromagnetic iodide."}, "notes": ["The couplings are from the energies of collinear orders, with the relaxed crystal held. 18 runs were made, in cells of up to 36 atoms. The k-meshes have 54 to 100 points.", "The magnons are from linear spin-wave theory without anisotropy.", "The Curie–Weiss temperature is much rougher than an ordering temperature, and can have the wrong sign where couplings compete.", "A coupling's neighbours are the number of such pairs that an atom of its first site has, on average.", "With the same couplings, quantum spins S would have mean-field and Curie–Weiss temperatures (S + 1)/S times as large as these classical ones.", "With a U the couplings and magnons may still be too strong. Classical spins order too low, which can hide that in the temperature.", "The remaining notes are on the crystal's structure and ground state.", "A measured crystal that otherwise matches it is reported with a distortion to a lower symmetry, which the calculated one lacks.", "A real form can lie above another if it is made at high pressure or temperature. DFT can also misrank two forms, as r²SCAN puts rutile above anatase, and hcp Co above bcc.", "In our tests on five chlorides and bromides, the gap in r²SCAN with a U was up to 1.5 eV too narrow. We have tested no fluoride, whose gap may be several eV too narrow.", "r²SCAN+U can choose the wrong magnetic order, or give one to a crystal that really has none."], "values": {"neel_temperature_K": 179, "mean_field_temperature_K": 429, "curie_weiss_temperature_K": 162, "model_keeps_the_order": true, "magnon_bandwidth_meV": 83, "fastest_magnon_speed_km_per_s": 8.9, "slowest_magnon_speed_km_per_s": 5.4, "mean_spins_with_what_they_induce_μB": {"Fe": 4.5}, "chief_couplings": [{"pair": "Fe–Fe", "distance_Å": 2.96, "neighbours": 1, "spins": "parallel", "J_meV": 76.4}, {"pair": "Fe–Fe", "distance_Å": 3.66, "neighbours": 4, "spins": "opposed", "J_meV": -8.3}, {"pair": "Fe–Fe", "distance_Å": 5.62, "neighbours": 4, "spins": "opposed", "J_meV": -0.29}]}, "measured": ["The measured magnetic order is antiferromagnetic, by neutron diffraction, on a powder, at low temperature, for the crystal whose published structure has space group P4_2nm (quoted by Lin et al., arXiv:1711.06981, 2017).", "The measured Néel temperature is 105 K, by neutron diffraction, on a powder, for the crystal whose published structure has space group P4_2nm (quoted by Lin et al., arXiv:1711.06981, 2017).", "A real order can be non-collinear, or repeat over a longer distance than any of the few arrangements that are calculated.", "Measured on LiFe2F6 (tri-rutile): Néel temperature 105 K."], "structure": {"cell": {"a": 4.67, "c": 9.103}, "sites": [["Li", "2a", 0, 0, 0], ["Fe", "4e", 0, 0, 0.3373], ["F", "4f", 0.2951, 0.2951, 0], ["F", "8j", 0.2984, 0.2984, 0.3308]], "relaxed_in": "r²SCAN+U (U = 2.5 eV on Fe)", "starting_structure": "a calculated one from the Materials Project"}, "ground_state": {"method": "r²SCAN+U", "program": "dft", "energy_above_hull_meV_per_atom": 14, "magnetic_order": "antiferromagnetic"}, "notes_on_the_results": {"notes": ["They are fitted to E = −Σ J e·e over pairs of unit vectors, so a positive J favours parallel spins. There are 7 couplings, out to 6.1 Å, which take in those of longer bonds. Of the couplings, 4 are too small to tell from none, and taken as none. The fit misses the energies by 0.74 meV per spin, where those energies span 110 meV per spin.", "All of one atom's couplings add up to: Fe +111 meV. In such a sum each counts as positive where it favours this order. In the model, parallel spins lie 35 meV per spin above this order, with the structure held.", "In the model this order is stable against every small turn, so no spiral, canting or other order lies lower.", "The remaining notes are on the crystal's structure and ground state.", "The crystal lies 14 meV per atom above another structure of this formula, a measured one (COD 1000239) in space group P4_2nm."]}, "run_times": {"this_property": ["r²SCAN+U single point, 4 runs (18 atoms, 100 k-points, spin-polarised): 9 to 19 s each on 4 vCPUs (AMD EPYC), summing to 58 s.", "r²SCAN+U single point, 14 runs (36 atoms, spin-polarised): from 12 s (75 k-points) to 24 s (54 k-points) on 16 vCPUs (AMD EPYC), summing to 4.1 min.", "UppASD, classical Heisenberg Monte Carlo temperature scan with the model's ground state and spin waves (4 spins and 18 couplings per cell, supercells of some thousands of spins): 15 s on 16 vCPUs (AMD EPYC).", "Together these used 74 vCPU-minutes."]}}